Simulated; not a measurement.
{"formula": "AgPd(BF4)F2", "space_group": "P1", "property": "Raman spectrum", "method": {"name": "harmonic modes at Γ, from force constants, Born charges and Raman tensors by perturbation theory in r²SCAN, with Placzek's formula for a powder's areas at 532 nm and 300 K, off resonance", "program": "The DFT code, with our own scripts for the modes, their symmetries and their areas", "known_error": "In our tests on 40 insulators, half of 110 measured Raman lines were met within 1.4%, and nine in ten within 7%; the line of largest area was the one that is measured strongest in 8 of 10 crystals (whose spectra we took from memory), and no efficiency was set against a measured one."}, "notes": ["Strongest means of largest area. Widths aren't calculated, and a narrow line may stand taller.", "Only a few kinds of bond are examined in naming a mode's motion, so it may also stretch others.", "Stability away from Γ wasn't calculated.", "The remaining notes are on the crystal's structure and ground state.", "r²SCAN puts Cu's and Ag's filled d levels too high, so such a compound's gap is typically 1 to 2 eV too narrow, and can close."], "caution": "Some of these results are doubtful; see the notes after them.", "structure": {"cell": {"a": 4.381, "b": 4.688, "c": 6.905, "alpha": 87.29, "beta": 93.88, "gamma": 62.57}, "sites": [["Ag", "1a", 0, 0, 0], ["Pd", "1a", 0.5216, 0.1862, 0.3674], ["B", "1a", 0.6114, 0.6376, 0.6684], ["F", "1a", 0.2911, 0.8896, 0.6847], ["F", "1a", 0.2825, 0.6218, 0.2553], ["F", "1a", 0.4837, 0.0568, 0.1065], ["F", "1a", 0.5786, 0.3498, 0.6366], ["F", "1a", 0.7556, 0.7083, 0.5055], ["F", "1a", 0.8362, 0.5664, 0.8345]], "relaxed_in": "r²SCAN", "starting_structure": "a calculated one from the Alexandria database"}, "values": {"lines_allowed_by_symmetry": 24, "strongest_line_cm-1": 563, "strongest_line_percent_of_area": 27, "strongest_line_efficiency_1e-9_per_cm_per_sr": 1700, "total_efficiency_1e-9_per_cm_per_sr": 6400, "lines": [{"frequency_cm-1": 52, "symmetry": "A", "area_percent_of_strongest": 20, "kinetic_energy_and_motion": "F 50%, Ag 41%"}, {"frequency_cm-1": 54, "symmetry": "A", "area_percent_of_strongest": 27, "kinetic_energy_and_motion": "Ag 63%, F 24%"}, {"frequency_cm-1": 85, "symmetry": "A", "area_percent_of_strongest": 4, "kinetic_energy_and_motion": "F 64%, Pd 24%"}, {"frequency_cm-1": 98, "symmetry": "A", "area_percent_of_strongest": 2, "kinetic_energy_and_motion": "F 84%"}, {"frequency_cm-1": 115, "symmetry": "A", "area_percent_of_strongest": 10, "kinetic_energy_and_motion": "F 60%, Ag 29%"}, {"frequency_cm-1": 130, "symmetry": "A", "area_percent_of_strongest": 6, "kinetic_energy_and_motion": "F 69%, Ag 25%"}, {"frequency_cm-1": 143, "symmetry": "A", "area_percent_of_strongest": 21, "kinetic_energy_and_motion": "F 81%, Pd 16%"}, {"frequency_cm-1": 156, "symmetry": "A", "area_percent_of_strongest": 4, "kinetic_energy_and_motion": "F 56%, Pd 38%"}, {"frequency_cm-1": 172, "symmetry": "A", "area_percent_of_strongest": 4, "kinetic_energy_and_motion": "F 87%"}, {"frequency_cm-1": 214, "symmetry": "A", "area_percent_of_strongest": 13, "kinetic_energy_and_motion": "F 78%, Pd 18%"}, {"frequency_cm-1": 235, "symmetry": "A", "area_percent_of_strongest": 29, "kinetic_energy_and_motion": "F 85%"}, {"frequency_cm-1": 277, "symmetry": "A", "area_percent_of_strongest": 27, "kinetic_energy_and_motion": "F 84%"}, {"frequency_cm-1": 286, "symmetry": "A", "area_percent_of_strongest": 20, "kinetic_energy_and_motion": "F 79%, Pd 16%"}, {"frequency_cm-1": 347, "symmetry": "A", "area_percent_of_strongest": 4, "kinetic_energy_and_motion": "F 98%; bends BF₄ groups"}, {"frequency_cm-1": 404, "symmetry": "A", "area_percent_of_strongest": 3, "kinetic_energy_and_motion": "F 98%; bends BF₄ groups"}, {"frequency_cm-1": 484, "symmetry": "A", "area_percent_of_strongest": 25, "kinetic_energy_and_motion": "F 83%, Pd 16%; stretches Pd–F"}, {"frequency_cm-1": 506, "symmetry": "A", "area_percent_of_strongest": 12, "kinetic_energy_and_motion": "F 91%; bends BF₄ groups"}, {"frequency_cm-1": 523, "symmetry": "A", "area_percent_of_strongest": 25, "kinetic_energy_and_motion": "F 93%; bends BF₄ groups"}, {"frequency_cm-1": 552, "symmetry": "A", "area_percent_of_strongest": 9, "kinetic_energy_and_motion": "F 94%; bends BF₄ groups"}, {"frequency_cm-1": 563, "symmetry": "A", "area_percent_of_strongest": 100, "kinetic_energy_and_motion": "F 84%, Pd 16%; stretches Pd–F"}, {"frequency_cm-1": 755, "symmetry": "A", "area_percent_of_strongest": 2, "kinetic_energy_and_motion": "F 93%; stretches B–F"}, {"frequency_cm-1": 891, "symmetry": "A", "area_percent_of_strongest": "<1", "kinetic_energy_and_motion": "B 80%, F 20%; stretches B–F antisymmetrically"}, {"frequency_cm-1": 1046, "symmetry": "A", "area_percent_of_strongest": 6, "kinetic_energy_and_motion": "B 77%, F 23%; stretches B–F antisymmetrically"}, {"frequency_cm-1": 1131, "symmetry": "A", "area_percent_of_strongest": 1, "kinetic_energy_and_motion": "B 78%, F 22%; stretches B–F antisymmetrically"}], "optical_modes_by_where_symmetry_allows_them": {"Raman and infrared": "24A"}, "mean_electronic_permittivity": 2.93}, "ground_state": {"method": "r²SCAN", "program": "dft", "energy_above_hull_meV_per_atom": 115, "magnetic_order": "none"}, "notes_on_the_results": {"notes": ["In the vibration at 563 cm⁻¹, with the largest move of an atom taken as 0.1 Å, the first-order changes of length include −0.04 to +0.12 Å for Pd–F (1.91 to 2.13 Å long, and changing most at 1.91) and −0.09 to +0.01 Å for Ag–F (2.27 to 2.72 Å long, and changing most at 2.27).", "For the three strongest lines, the sites with at least 15% of the kinetic energy are: F2 (75%) and Pd (16%) in the A line at 563 cm⁻¹; F2 (52%) in the A line at 235 cm⁻¹; Ag (63%) in the A line at 54 cm⁻¹. An element's sites are numbered in the structure's order.", "With a least direct gap of only 1.47 eV in r²SCAN, the Raman strengths are rough, and in our test a gap of 1.2 eV gave ZnO the wrong strongest line. They grow fast as a gap narrows, so any error in the gap shows in them, and a laser of 2.33 eV that is near the real gap, or above it, gives other strengths, by resonance.", "Polar modes are given at their transverse frequencies, with only the Raman area that is scattered within about 15 cm⁻¹ of those. Their longitudinal and oblique waves scatter at other frequencies, up to 1174 cm⁻¹, and are left out of the lines, the total and the shares.", "The remaining notes are on the crystal's structure and ground state.", "The crystal's relaxation moved far from the starting structure."]}, "run_times": {"this_property": ["r²SCAN DFPT Γ-point phonons, permittivity and Born charges with their ground state (9 atoms, 196 k-points, further k-points of its own for the field's response): 58 s on 16 vCPUs (Intel Xeon).", "r²SCAN DFPT Raman tensors and χ⁽²⁾ with their ground state (9 atoms, 120 k-points, further k-points of its own for the field's response): 2.0 min on 16 vCPUs (Intel Xeon).", "Together these used 48 vCPU-minutes."]}}